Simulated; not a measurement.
{"material": "amorphous Si₉₄Ca₆ oxynitride with 27% N", "nominal_atomic_percent": {"Ca": 2.21, "N": 17.03, "O": 46.06, "Si": 34.7}, "how_its_cells_were_made": "The learned potential PET-MAD-S 1.6 cooled 6 melts of about 100 atoms (starting temperature 3800 to 4500 K) at 83 to 99 K/ps, with its pressure corrected to DFT's, to 45% of their starting temperature, and then to 300 K in a few ps. VASP, in r²SCAN+rVV10 without spin, then relaxed each glass's atoms and volume at 0 K. Springs kept the hot anions from pairing. So fast a quench leaves more disorder than a real glass has, and the composition may really crystallise or unmix.", "cell": "Number 2 of 6. One cell's values scatter about the glass's.", "atoms_in_the_cell": {"Ca": 2, "N": 16, "O": 46, "Si": 34}, "structure": {"method": "A learned potential's quench, last relaxed in r²SCAN+rVV10 by our DFT code.", "cubic_cell_side_angstrom": 11.083, "positions_angstrom": {"Ca": [[1.66, 7.83, 9.15], [1.85, 3.84, 10.84]], "N": [[8.41, 2.45, 3.59], [0.88, 9.77, 3.76], [8.98, 9.46, 2.79], [3.88, 8.73, 2.72], [1.47, 8.46, 1.21], [6.6, 8.71, 4.3], [8.4, 4.7, 1.61], [6.55, 1.57, 10.02], [2.05, 10.39, 10.39], [1.84, 6.11, 7.71], [8.33, 3.06, 8.27], [7.2, 10.09, 9.3], [8.58, 4.56, 5.42], [10.94, 10.9, 1.31], [6.26, 6.27, 5.56], [8.37, 6.72, 3.6]], "O": [[3.26, 6.39, 1.66], [3.89, 8.56, 11.02], [4.49, 7.8, 6.11], [0.44, 2.14, 10.79], [4.11, 5.08, 6.83], [4.02, 2.0, 6.24], [10.67, 2.93, 4.9], [8.5, 7.8, 8.85], [9.43, 8.58, 5.23], [9.28, 9.79, 7.49], [10.74, 2.31, 2.23], [6.8, 4.27, 3.73], [0.56, 9.81, 6.42], [6.54, 8.78, 1.68], [5.57, 6.65, 2.73], [6.98, 8.64, 6.95], [3.02, 4.02, 9.09], [8.12, 6.66, 11.08], [10.79, 7.56, 7.3], [1.33, 6.11, 10.97], [1.97, 3.55, 6.69], [2.97, 10.17, 4.89], [3.69, 5.93, 4.37], [4.44, 0.1, 0.55], [4.36, 4.22, 2.54], [2.66, 2.97, 4.2], [10.48, 4.89, 7.84], [0.1, 5.62, 5.56], [8.71, 9.15, 0.19], [9.54, 4.7, 10.21], [7.29, 0.06, 1.27], [8.99, 1.72, 0.37], [2.89, 2.34, 1.49], [10.19, 0.46, 3.99], [6.94, 4.29, 10.29], [1.55, 1.07, 5.64], [10.35, 6.81, 1.68], [5.67, 3.21, 8.09], [10.62, 7.78, 10.41], [6.74, 2.57, 1.42], [5.95, 0.7, 7.48], [2.47, 10.86, 2.11], [6.51, 2.48, 5.69], [4.47, 1.43, 2.98], [4.56, 10.59, 9.21], [10.36, 4.88, 3.33]], "Si": [[4.2, 5.8, 2.85], [10.57, 1.52, 0.78], [2.52, 2.38, 5.74], [7.48, 5.66, 4.61], [9.38, 5.84, 2.5], [10.51, 10.32, 2.93], [6.11, 8.01, 5.81], [1.26, 10.15, 0.71], [2.6, 9.69, 3.38], [1.39, 10.58, 5.27], [8.36, 8.43, 4.01], [6.89, 3.04, 9.16], [3.61, 2.85, 2.93], [10.07, 2.04, 3.67], [7.62, 3.44, 2.42], [3.71, 10.19, 10.49], [5.48, 2.11, 6.91], [0.42, 7.17, 0.6], [5.62, 8.3, 2.91], [2.74, 4.67, 7.69], [9.45, 4.1, 8.72], [7.66, 3.2, 4.92], [8.16, 5.05, 11.03], [10.27, 8.94, 6.58], [0.33, 6.05, 7.11], [3.15, 7.98, 1.28], [7.88, 9.66, 1.44], [10.25, 4.51, 4.91], [8.96, 7.85, 10.38], [7.9, 9.19, 8.18], [6.1, 0.15, 9.03], [4.53, 6.17, 5.76], [3.65, 0.87, 1.67], [7.39, 1.41, 0.41]]}}, "density": {"method": "The volume that VASP's r²SCAN+rVV10 gave after the learned potential's quench.", "known_error": "It was 4% from the measured density (root mean square) in 45 oxide glasses and dense films.", "g_per_cm3": 2.43}, "thermal_conductivity": {"method": "Calculated by the harmonic theory of Allen and Feldman, in r²SCAN+rVV10 without spin, by our plane-wave PAW DFT code. That relaxed the cell's atoms again at its volume, to 0.003 eV/Å, and found its force constants by perturbation theory, at 500 eV and Γ. They were interpolated to 4×4×4 wavevectors, with the long-ranged forces of the Born charges. A mode's diffusivity sums its couplings to the others by the heat flux, and we gave that sum's delta function a Gaussian's standard deviation of 1.6 meV, which is four spacings of the lower half of the modes. The modes have Bose–Einstein statistics, and the structure is frozen at every temperature. Anharmonicity, the long free paths of sound waves, any electrons' heat and a film's interfaces are left out.", "known_error": "It usually reads low, and it failed its check on films. For about 55 bulk oxide glasses at room temperature, it gave a median 0.8 of the measured value, and 0.65 to 1.1 for eight in ten. About a quarter of those were measured as diffusivities, which we multiplied by our own heat capacities. For 19 oxide and nitride films the median was 0.8 too, but that range was 0.5 to 1.6, and it predicted the changes between one laboratory's films no better than assuming none. In–Zn and In–Ga–Zn oxides read 0.45 to 0.75, and no oxide of Hf or Zr could be checked. Other temperatures are nearly unchecked, and the cold values can be much lower still, as Si₃N₄'s was at 100 K.", "at_300_k_w_per_m_k": 0.841, "along_x_y_and_z_at_300_k_w_per_m_k": [0.789, 0.914, 0.82], "by_temperature_w_per_m_k": {"100 K": 0.385, "150 K": 0.557, "200 K": 0.68, "250 K": 0.771, "300 K": 0.841, "400 K": 0.937, "500 K": 0.998, "600 K": 1.04}}, "dielectric_response": {"method": "Perturbation theory in r²SCAN+rVV10 by our DFT code, on a shifted 2×2×2 mesh, with the ions' part from the harmonic modes at Γ. One soft mode can dominate that part in a cell.", "known_error": "These weren't themselves checked against measurements. In 356 oxide cells both constants were a median 2% above those of a method in VASP, whose static constant erred by about 25% against measured oxides. That one was 1.6 to 1.8 times too high for five of nine films with much La or Zr, and only 0.4 to 0.6 of the four highest measured constants, those of Nb₂O₅, SrTa₂O₆, LaLuO₃ and a bismuth borate.", "electronic_dielectric_constant": 2.58, "static_dielectric_constant": 5.23, "mean_born_charges_e": {"Ca": 2.38, "N": -1.98, "O": -1.7, "Si": 3.09}}, "run_times": ["r²SCAN+rVV10 relaxation, perturbation theory with a field and Allen–Feldman sums in our DFT code (98 atoms): 348 s on 16 vCPUs (AMD EPYC)."]}